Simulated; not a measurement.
{"formula": "Ag2ZnIn2S5", "space_group": "Cm", "property": "point defect", "of": {"defect": "Sr on Ag's site", "site": ["Ag", "2a", 0, 0, 0]}, "method": {"name": "r²SCAN supercell at one k-point, searched from several starting structures in PBEsol, corrected for its size, and set against HSE06's band edges", "program": "VASP 6.6.1, with our DFT code for the band edges and the permittivity, and pydefect 0.10.1 for the correction", "known_error": "Twenty donors' levels were 0.15 eV from measured ones on average, but the seven deeper than 0.1 eV were 0.4 off and the worst 1.4; formation energies were 0.5 eV off for Schottky and Frenkel pairs, nearly all in halides, and a like calculation of neutral oxygen vacancies was 0.8 eV off."}, "notes": ["Charges from +1 to −1 were calculated, in a supercell of 50 atoms whose images lie 9.9 Å apart. There, at one mean-value k-point, away from Γ, VASP relaxed eleven defect structures with PBEsol, and then, with r²SCAN, the best at each charge that the defect held. A relaxation stops, often at its first step in the second functional, once it is predicted to gain under 4 meV more in the first or 8 meV in the second, and that gain is counted. One that runs out of steps may have up to 50 meV left. The size correction (after Kumagai and Oba) uses a static permittivity of 9.2 to 10.2 by axis. Of two sites it is on the one that is lowest at a charge of +1, by 0.21 eV in PBEsol. Its other charges were started only there, and on another site its levels may differ.", "Only the nearest neighbours are listed, so longer bonds may be left out.", "The remaining notes are on the crystal's structure and ground state.", "r²SCAN puts Cu's and Ag's filled d levels too high, so such a compound's gap is typically 0.6 to 1.1 eV too narrow, and can close."], "caution": "Some of these results are doubtful; see the notes after them.", "values": {"stable_charges": null, "transition_levels": null, "formation_energy_with_fermi_level_at_valence_band_top_eV": null, "formation_energy_with_fermi_level_in_mid_gap_eV": null}, "structure": {"cell": {"a": 20.972, "b": 3.984, "c": 5.849, "beta": 106.12}, "sites": [["Ag", "2a", 0, 0, 0], ["Ag", "2a", 0.2118, 0, 0.206], ["Zn", "2a", 0.4117, 0, 0.4127], ["In", "2a", 0.6032, 0, 0.6118], ["In", "2a", 0.8092, 0, 0.8003], ["S", "2a", 0.1066, 0, 0.8678], ["S", "2a", 0.3167, 0, 0.067], ["S", "2a", 0.5033, 0, 0.2746], ["S", "2a", 0.7061, 0, 0.4747], ["S", "2a", 0.903, 0, 0.6209]], "relaxed_in": "r²SCAN", "starting_structure": "a calculated one, made by putting other elements into a structure from the Materials Project or the Crystallography Open Database and relaxing it with the learned potential PET-OMat"}, "ground_state": {"method": "r²SCAN", "program": "our DFT code", "energy_above_hull_meV_per_atom": 21, "magnetic_order": "none"}, "notes_on_the_results": {"notes": ["The band edges are HSE06's, by our DFT code, 1.2 eV apart. Aligned by the mean electrostatic potential, HSE06's valence-band top lies 0.47 eV below r²SCAN's, and its conduction-band bottom 0.18 eV above r²SCAN's, whose gap is 0.60 eV with the supercell's settings. Unless it is said below, a deep level stays put while those edges move, so its depth changes by that edge's shift.", "The defect's levels aren't settled, since at a charge of −1 the whole cell rearranged. Started from the same rearrangement, the perfect supercell gains nothing that matters in PBEsol, so the rearrangement is the defect's own, and reaches too far for this cell.", "The study goes on without counting those runs of the defect, so none of the numbers below is settled. That leaves no calculated state at a charge of −1, though one there may be stable. It may lie far lower, so any formation energy below may be far too high, and any charge beyond those that were calculated is a guess. As the Fermi level rises through the gap, the defect's charge goes from +1 to 0. (+1/0) is shallow: no deeper state of its electron was found, and a hydrogen-like model with a calculated band mass of 0.16 free-electron masses binds it by roughly 0.023 eV.", "At a charge of +1, it has 4 S at 2.77 to 2.83 Å, where Ag had 4 S at 2.55 Å.", "Formation energy, not settled: 0.97 eV with the Fermi level in mid-gap (0.34 eV at the valence-band top and 1.56 eV at the conduction-band bottom), under the conditions of growth that favour the defect most, with chemical potentials, counted from the elements at 0 K, of −4.44 eV for Sr and 0.00 eV for Ag, in equilibrium with elemental Ag, solid AgInS₂ from the Materials Project and solid SrIn₂S₄ from the Materials Project. These energies put the crystal 21 meV per atom above its competing phases of other formulas, which is within the functional's error, so it is taken as level with them, which narrows the chemical potentials' range or fixes them.", "At a charge of −1 at least one starting structure didn't settle, or rearranged the whole cell, and is left out. At a charge of −1 the extra electrons spread widely from each of the search's usual starting structures that settled in PBEsol, whose conduction band lies too low. So four distorted starting structures were relaxed again at a k-point where that band lies 0.42 eV higher. The lowest structure that kept those electrons localised is the best at that charge back at the usual k-point, but its distortion reaches too far for this cell. A DX centre isn't ruled out.", "These further numbers aren't settled. A state at a charge of −1 isn't counted, since the whole cell rearranged. If it is counted, then by r²SCAN's own states, at +1 and −1, the uncounted state at a charge of −1 misses being stable by 0.91 eV."]}, "run_times": {"this_property": ["Our DFT code, r²SCAN single point (10 atoms, 40 k-points): 11 s on 4 vCPUs (Intel Xeon Platinum 8259CL).", "Our DFT code, HSE06 single point (10 atoms, 100 k-points): 4.2 min on 16 vCPUs (AMD EPYC).", "Our DFT code, r²SCAN single point with band energies (10 atoms, 100 k-points, bands at 4 k-points): 17 s on 4 vCPUs (AMD EPYC).", "Our DFT code, r²SCAN DFPT Γ-point phonons, permittivity and Born charges with their ground state (10 atoms, 160 k-points, further k-points of its own for the field's response): 12 min on 4 vCPUs (Intel Xeon Platinum 8124M).", "pydefect, finite-size charge corrections, 16 runs: 2 to 4 s each on 4 vCPUs, summing to 44 s.", "Its runs, timed or not, include those on the perfect crystal, and any on an element, but not those behind its hull of competing phases."]}}